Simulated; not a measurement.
{"formula": "NiP2", "space_group": "C2/c", "property": "relaxed structure and ground state", "method": {"name": "optB88-vdW", "program": "VASP 6.6.1", "in_general": "The crystal is relaxed with density functional theory in VASP, a plane-wave PAW code, using optB88-vdW, a nonlocal van der Waals functional, with spin. DFT starts from a learned potential's guess (PET-MAD or PET-OMat) where that lies near the starting structure, and from the starting structure too where the guess goes far. A few collinear magnetic orders are tried wherever a moment survives, and the relaxation keeps the starting symmetry unless such an order lowers it. All this is at 0 K, for perfectly ordered crystals, without zero-point energy, spin–orbit coupling or a Hubbard U. VASP gives the energies, forces and stresses, and our own optimiser moves the atoms and the cell, with the stress corrected for the finite cutoff."}, "values": {"volume_Å3_per_atom": 15.05, "density_g_per_cm3": 4.44, "formation_energy_eV_per_atom": -0.379, "band_gap_eV": 0.45, "least_direct_gap_eV": 0.49, "magnetic_order": "none"}, "structure": {"cell": {"a": 6.507, "b": 5.63, "c": 5.648, "beta": 119.24}, "sites": [["Ni", "4c", 0.25, 0.25, 0], ["P", "8f", 0.1964, 0.1146, 0.3337]], "relaxed_in": "optB88-vdW", "starting_structure": "a measured one from the Crystallography Open Database", "before_relaxation": {"space_group": "C2/c", "cell": {"a": 6.352, "b": 5.604, "c": 5.621, "beta": 119.62}, "sites": [["Ni", "4c", 0.25, 0.25, 0], ["P", "8f", 0.1995, 0.1153, 0.3361]]}}, "measured": ["Measured at an unlisted temperature: a = 6.352 Å, b = 5.604 Å, c = 5.621 Å and β = 119.62° (Kristallografiya 45, 974, 2000; COD 1526196). The relaxed volume is 3.8% larger. In the measured cell, the relaxed fractional coordinates put every atom within 0.02 Å of its measured place."], "notes_on_the_results": {"notes": ["Relaxed NiP₂: space group C2/c, 6 atoms in the primitive cell, 15.05 Å³ per atom, 4.44 g/cm³", "Neighbours: Ni has 4 P at 2.21 Å [NiP₄ square]. P has 2 Ni at 2.21 Å and 2 P at 2.25 Å. The shortest Ni–Ni distance is 3.10 Å.", "Formation energy: −0.379 eV per atom, from ferromagnetic fcc Ni (space group Fm-3m) and black P (space group Cmce; measured enthalpies start from red P or else from white P, which lies higher).", "Magnetism: no moments survive from a start with parallel spins.", "Band gap (optB88-vdW): 0.45 eV, indirect, from a point near k = (0.47, 0.23, −0.46) to a point near k = (0.5, 0.02, −0.63). The least direct gap is 0.49 eV, at a point near k = (0.5, 0, −0.6). Here k is in the reciprocal axes of the conventional cell."]}, "run_times": {"this_calculation": ["VASP, optB88-vdW single point, 3 runs (6 atoms): from 34 s (60 k-points, spin-polarised, light settings) to 64 s (243 k-points) on 16 vCPUs (AMD EPYC), summing to 2.4 min.", "The learned potential PET-OMat, finite-difference Hessian to precondition DFT's relaxation (6 atoms): 5 s on 4 vCPUs (AMD EPYC).", "VASP, optB88-vdW relaxation (6 atoms, 96 k-points, 4 steps): 2.2 min on 16 vCPUs (AMD EPYC).", "VASP, optB88-vdW single point with band energies (6 atoms, 243 k-points, bands at 468 k-points): 2.7 min on 16 vCPUs (AMD EPYC).", "Together these used 2.0 vCPU-hours."]}}